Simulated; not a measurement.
{"formula": "Rb2HgZr3O8", "space_group": "R3m", "property": "spin–orbit splittings at the band edges", "method": {"name": "r²SCAN with spin–orbit coupling", "program": "dft", "known_error": "In our tests on 11 semiconductors with no atom heavier than tellurium, r²SCAN's split-off energies were typically 5% under the measured ones (in Carrier and Wei, arXiv:cond-mat/0403409), while its gaps are usually too narrow, and its spin splittings have had only one test against measurement (Sakano et al., arXiv:1205.3005)."}, "notes": ["The bands, and so the gap, were made self-consistent with spin–orbit coupling, with no atom moved.", "Coordinates of k are in the reciprocal axes of the conventional cell.", "The remaining notes are on the crystal's structure and ground state.", "The gap in r²SCAN is typically 20 to 30% too narrow, by our tests."], "structure": {"cell": {"a": 6.575, "c": 20.355}, "sites": [["Rb", "3a", 0, 0, 0], ["Rb", "3a", 0, 0, 0.3609], ["Hg", "3a", 0, 0, 0.5581], ["Zr", "9b", 0.1688, 0.8312, 0.8308], ["O", "3a", 0, 0, 0.2191], ["O", "3a", 0, 0, 0.7823], ["O", "9b", 0.1504, 0.8496, 0.1158], ["O", "9b", 0.1882, 0.8118, 0.5557]], "relaxed_in": "r²SCAN", "starting_structure": "a calculated one from the Alexandria database"}, "values": {"r²SCAN_gap_without_the_coupling_eV": 2.86, "r²SCAN_gap_with_the_coupling_eV": 2.77, "valence_top_at": "zone-boundary point k = (0, 0, 1.5)", "conduction_bottom_at": "Γ", "valence_spin_splitting_meV": 0, "valence_spin_splitting_coefficient_α_eV_Å": "under 0.05", "conduction_spin_splitting_meV": 0, "conduction_spin_splitting_coefficient_α_eV_Å": 0.05}, "ground_state": {"method": "r²SCAN", "program": "dft", "energy_above_hull_meV_per_atom": 83, "magnetic_order": "none"}, "notes_on_the_results": {"notes": ["Without the coupling, neither edge is a threefold level that lies clear of the other bands, so no split-off energy is given.", "Spins at the valence edge: the band's two branches lie within 1 meV of each other. Near the zone-boundary point k = (0, 0, 1.5) they have no splitting that is linear in k, or one with a coefficient under 0.05 eV Å.", "Spins at the conduction edge: the band's two branches lie within 1 meV of each other. Near Γ they part by 2αk, with a linear coefficient α of 0.05 eV Å across [0 0 1] and next to nothing along it. The spins circle round the point at right angles to k, in Rashba's pattern. Their component along any one axis makes up at most 50% of their squared length, with each direction of k weighted by its splitting squared. Rashba's pattern makes up 100% of the spins' squared length, with the same weights."]}, "run_times": {"this_property": ["r²SCAN+SOC single point with band energies (14 atoms, 50 k-points, with a search for the band edges over many further k-points): 34 s on 16 vCPUs (Intel Xeon)."]}}